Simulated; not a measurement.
{"formula": "Y4ZnSe2", "space_group": "C2/m", "property": "electric field gradients and quadrupole couplings", "method": {"name": "r²SCAN+rVV10", "program": "dft", "known_error": "In our tests on 74 crystals, 83 quadrupole couplings of various elements lay typically 10% from the measured ones, and within 25% four times in five, though small ones can be far off."}, "notes": ["The gradients are for atoms at rest. Vzz is the tensor's principal value of largest size. A coupling is the size of eQVzz/h, for the isotope's tabulated quadrupole moment Q (Stone, IAEA, INDC(NDS)-0833, 2021). A site's number counts its element's sites in the structure's order."], "caution": "Some of these results are doubtful; see the notes after them.", "structure": {"cell": {"a": 14.732, "b": 3.97, "c": 6.991, "beta": 117.67}, "sites": [["Y", "4i", 0.1157, 0, 0.766], ["Y", "4i", 0.3783, 0, 0.6878], ["Zn", "2a", 0, 0, 0], ["Se", "4i", 0.2448, 0, 0.2345]], "relaxed_in": "r²SCAN+rVV10", "starting_structure": "a calculated one from the Alexandria database"}, "values": {"sites": {"Y1": {"Vzz_1e21_V_per_m2": -4.43, "asymmetry": 0.04}, "Y2": {"Vzz_1e21_V_per_m2": 3.21, "asymmetry": 0.11}, "Zn": {"Vzz_1e21_V_per_m2": 8.0, "asymmetry": 0.67, "Vzz_axis": "towards a neighbouring Se", "isotope": "67Zn", "quadrupole_coupling_size_MHz": 23.6, "highest_NQR_line_MHz": 6.59}, "Se": {"Vzz_1e21_V_per_m2": 3.3, "asymmetry": 0.23}}}, "ground_state": {"method": "r²SCAN+rVV10", "program": "dft", "energy_above_hull_meV_per_atom": 106, "magnetic_order": "none"}, "notes_on_the_results": {"notes": ["At Y1, Y2 and Se, a coarser mesh of k-points may change the gradient by up to a quarter, or by 0.04 × 10²¹ V/m² where it is small."]}, "run_times": {"this_property": ["r²SCAN+rVV10 single point with electric field gradients, 2 runs (7 atoms): 18 s (2,304 k-points) and 40 s (1,080 k-points) on 16 vCPUs."]}}